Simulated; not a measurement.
{"material": "PtAl", "family": "compounds of solder joints and wire bonds", "design": {"compound": "PtAl", "pad": "Pt", "solder": "Al"}, "formula": "PtAl", "started_from": "a structure of the plain compound from a list of calculated crystals, which a learned potential may have relaxed", "space_group_of_that_start": "P2_13", "method": "r²SCAN, at 0 K, with the cell and atoms relaxed and without spin–orbit coupling", "check_against_measurements": {"summary": "For plain compounds the change of volume passed its check against diffraction, where differences between two missed by 1.6 percentage points (root mean square, 106 crystals), or 2.1 for those of Fe and Co (19). Differences in the heat missed calorimetry's by 11 kJ for each mole of atoms on 44 crystals, and by 9 on 8 of Fe and Co. Young's modulus was compared with measurements on 15, one of them calculated in another structure, while Fe₃Al, tried later, gave no value. The energy above rivals is unchecked.", "properties": {"change of volume": {"bar": "met", "least_change_taken_as_resolved": "2.2 percentage points"}, "heat of reaction": {"bar": "missed, with an error in a change of 11 kJ for each mole of atoms, against a bar of 8 and 27 for predicting no change", "least_change_taken_as_resolved": "11.1 kJ/mol of atoms"}, "Young's modulus": {"bar": "missed, with an error in a ratio of a factor of 1.33, against a bar of 1.22 and 1.58 for predicting no change", "least_change_taken_as_resolved": "34%"}}}, "warnings": "The compound is in the lowest of the ordered structures that were tried, which isn't always the one that is known, and it may form only when hot or under pressure. Most measured compounds of Cu, Ni, Fe and Co give out more heat than is calculated, so a positive heat needn't mean that one doesn't form. The rivals are the elements and a list of binary compounds, calculated in the same way, with no solid solutions or ternary compounds. Phonons aren't tested.", "volume_change_on_forming_from_the_solid_elements_percent": -7.0, "heat_of_formation_kJ_per_mole_of_atoms": -107.12, "energy_above_its_rivals_kJ_per_mole_of_atoms": -7.89, "rivals_lowest_mixture_by_shares_of_the_atoms": {"Pt2Al3": 0.556, "Pt5Al3": 0.444}, "largest_move_of_an_atom_on_relaxing_angstrom": 0.01, "largest_strain_of_the_cells_shape_percent": 0.0, "passes_the_test_of_stability": true, "test_of_stability": "On relaxing, no atom moves by over 0.6 Å and the cell's shape strains by at most 12%. The crystal also lies at most 5 kJ for each mole of atoms above its rivals, or, if the compound without additives already lies above its own rivals, at most 5 kJ more than that.", "volume_cubic_angstrom_per_atom": 14.51, "density_g_per_cm3": 12.706, "structure_before_relaxing": {"cell_angstrom": [[4.9136, 0.0, 0.0], [0.0, 4.9136, 0.0], [0.0, 0.0, 4.9136]], "symbols": ["Al", "Al", "Al", "Al", "Pt", "Pt", "Pt", "Pt"], "fractional_positions": [[0.84508, 0.84508, 0.84508], [0.65492, 0.15492, 0.34508], [0.34508, 0.65492, 0.15492], [0.15492, 0.34508, 0.65492], [0.1556, 0.1556, 0.1556], [0.3444, 0.8444, 0.6556], [0.6556, 0.3444, 0.8444], [0.8444, 0.6556, 0.3444]]}, "structure_after_relaxing": {"cell_angstrom": [[4.8782, 0.0, 0.0], [0.0, 4.8782, 0.0], [0.0, 0.0, 4.8782]], "symbols": ["Al", "Al", "Al", "Al", "Pt", "Pt", "Pt", "Pt"], "fractional_positions": [[0.84415, 0.84415, 0.84415], [0.65585, 0.15585, 0.34415], [0.34415, 0.65585, 0.15585], [0.15585, 0.34415, 0.65585], [0.15485, 0.15485, 0.15485], [0.34515, 0.84515, 0.65485], [0.65485, 0.34515, 0.84515], [0.84515, 0.65485, 0.34515]]}, "hill_moduli_GPa": {"young": 218.8, "bulk": 203.5, "shear": 82.8}, "elastic_constants_in_the_relaxed_structures_axes_GPa": [[319.5, 145.5, 145.5, 0.0, 0.0, 0.0], [145.5, 319.5, 145.5, 0.0, 0.0, 0.0], [145.5, 145.5, 319.5, 0.0, 0.0, 0.0], [0.0, 0.0, 0.0, 80.2, 0.0, 0.0], [0.0, 0.0, 0.0, 0.0, 80.2, 0.0], [0.0, 0.0, 0.0, 0.0, 0.0, 80.2]], "elasticity": "Voigt order xx, yy, zz, yz, xz, xy, with engineering shears, from stresses under strains of about 1% with the atoms relaxed. The moduli are Hill's means for random grains.", "run_times": ["r²SCAN relaxation of the cell, 2 runs (8 atoms): 11 to 20 s each on 16 vCPUs (AMD EPYC, Intel Xeon).", "r²SCAN relaxation in a strained cell, 3 runs (8 atoms): 85 to 346 s each on 16 vCPUs (AMD EPYC, Intel Xeon).", "r²SCAN bands in the DFT code (8 atoms): 9 s on 16 vCPUs (AMD EPYC)."]}